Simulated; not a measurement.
{"formula": "Fe2C", "space_group": "P-31m", "property": "relaxed structure and formation energy", "method": {"name": "r²SCAN", "program": "dft", "known_error": "On magnetic metals in our tests, it missed measured formation enthalpies by 0.08 eV per atom and volumes by 2% on average. Its competing phases and elements may have used any of our builds. Put on one zero, their energies agreed within 0.13 meV per atom in nine of ten, but about one magnetic run in fifty ended in another state."}, "notes": ["A learned potential took the relaxation's first steps, and DFT finished it. No distortion of lower symmetry was looked for, except any that an order of spins or orbitals brings, so the crystal may be unstable against one.", "The hull is built from a list of measured and predicted phases of these elements, in the same method. Most of those were relaxed by a learned potential and then loosely by DFT, which in a few left the potential's cell as it was.", "In our tests the cohesive energies of 22 transition metals missed by 0.4 eV per atom on average, and a compound carries its elements' errors in proportion.", "The states at the Fermi level are averaged over about 0.1 eV.", "A label such as C1 counts that element's sites, in the structure's order.", "r²SCAN puts the magnetic metals Cr, Fe and Co too low in energy beside many of their compounds, so one that has been made can seem unstable, most of all where that element is among its competing phases. In our tests, the formation energies of CoSb, Co₂P, Zr₂Co, HfCo₂, FeGe, FeSi and Cr₃Si lay about 0.1 to 0.2 eV per atom above measured ones, but those of Pt's alloys with Cr or Fe (CrPt₃, FePt, FePt₃ and Fe₃Pt) lay about as far below.", "r²SCAN can give a metal moments that are too large, or that the real one lacks, and can choose the wrong order."], "caution": "Some of these results are doubtful; see the notes after them.", "values": {"formation_energy_eV_per_atom": 0.199, "energy_above_hull_meV_per_atom": 199, "cohesive_energy_eV_per_atom": 5.45, "band_gap_eV": 0.0, "states_at_fermi_level_per_eV_per_atom": 0.57, "unenhanced_sommerfeld_coefficient_mJ_per_K2_per_mol_of_atoms": 1.34, "density_g_per_cm3": 7.2, "volume_Å3_per_atom": 9.51, "magnetic_order": "ferromagnetic", "kind_of_order_is_decided_in_this_method": false, "net_moment_μB_per_formula_unit": 3.96, "dimensions_of_bonding": 3, "is_polar": false, "nearest_neighbours_Å": {"Fe–C": 1.92}, "neighbours": {"Fe": "3 C (2 at 1.92 and 1 at 1.95 Å) and 12 Fe at 2.56 to 2.87 Å", "C1": "6 Fe at 1.95 Å [CFe₆ octahedron, angles 85 to 95°]", "C2": "6 Fe at 1.92 Å [CFe₆ octahedron]"}, "lowest_mixture_of_other_formulas": [{"formula": "Fe", "share_of_atoms": 0.667}, {"formula": "C", "share_of_atoms": 0.333}], "energy_above_that_mixture_meV_per_atom": 199}, "measured": ["Measured on Fe2C (phase not stated): density 7.16 g/cm³ (X-ray density).", "Measured on Fe2C (phase not stated): density 7.185 g/cm³ (X-ray).", "Measured on Fe2C (phase not stated): formation enthalpy 20.6 kJ/mol (298 K).", "Measured on Fe2C (phase not stated): formation enthalpy 20.6 kJ/mol, or 0.0712 eV/atom (298 K).", "Measured on Fe2C (χ, C2/c): saturation moment per atom 1.17 μB.", "Measured on Fe2C (ε): saturation moment per atom 1.15 μB."], "structure": {"cell": {"a": 4.842, "c": 4.214}, "sites": [["Fe", "6k", 0.342, 0, 0.244], ["C", "1a", 0, 0, 0], ["C", "2d", "1/3", "2/3", 0.5]], "relaxed_in": "r²SCAN", "before_relaxation": {"source": "a calculated one from the Alexandria database", "space_group": "P-31m", "cell": {"a": 4.798, "c": 4.296}, "sites": [["Fe", "6k", 0.336, 0, 0.2499], ["C", "1a", 0, 0, 0], ["C", "2d", "1/3", "2/3", 0.5]]}}, "notes_on_the_results": {"notes": ["Through its 3 C, Fe shares an edge with 1 Fe, and corners with 13 Fe (Fe–C–Fe 85 to 180°).", "The formation energy is relative to ferromagnetic bcc Fe and graphite.", "Another structure of this formula, one from the Materials Project in space group Pnnm, lies 1 meV per atom above the crystal, which counts as a tie, and has nearly the same volume.", "The magnetic order is undecided, since the lowest states are too close to rank with confidence."]}, "run_times": {"relaxation_and_ground_state": ["The learned potential PET-OMat, first guess at the structure, which DFT may not use (9 atoms): 10 s on 4 vCPUs (AMD EPYC).", "r²SCAN single point, 8 runs (9 atoms): from 8 s (576 k-points, light settings) to 19 s (576 k-points, spin-polarised, light settings) on 4 vCPUs (Intel Xeon), summing to 1.9 min.", "r²SCAN single point, 13 runs (spin-polarised): from 4 s (18 atoms, 196 k-points, light settings) to 19 s (18 atoms, 600 k-points) on 16 vCPUs, summing to 2.6 min.", "r²SCAN relaxation, 5 runs (spin-polarised): from 11 s (9 atoms, 576 k-points, 7 steps) to 65 s (9 atoms, 576 k-points, 13 steps) on 16 vCPUs (Intel Xeon), summing to 2.2 min.", "r²SCAN single point with band energies (9 atoms, 1,200 k-points, bands at 328 k-points, spin-polarised): 16 s on 16 vCPUs (Intel Xeon).", "Together these used 88 vCPU-minutes."]}}